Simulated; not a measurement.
{"formula": "TaNi14Sn", "space_group": "P4/mmm", "property": "magnetic ground state among collinear orders", "method": {"name": "r²SCAN", "program": "dft", "known_error": "On metals of V to Ni other than oxides and halides in our tests, it told rightly whether a magnet has a net moment or is an antiferromagnet in 82 of 96, made strong magnets' net moments 14% too large on average, and gave moments to 13 of 22 that have no magnetic order. Its competing phases and elements may have used any of our builds. Put on one zero, their energies agreed within 0.13 meV per atom in nine of ten, but about one magnetic run in fifty ended in another state."}, "notes": ["The moments are spins alone, and a site's is that within a sphere whose radius is about 0.4 of its atom's shortest bond.", "A label such as Ni1 counts that element's sites, in the structure's order.", "The values with spin–orbit coupling rest on a further run, with no atom moved and the spins started along c. All the others leave it out.", "Plain r²SCAN's moments in the antiferromagnetic metals that we tested were about right where the measured ones are large, but 1 to 2 μB too high where those are about 2 μB or less. Plain r²SCAN also gives moments, small or large, to many metals that have no magnetic order."], "caution": "Some of these results are doubtful; see the notes after them.", "structure": {"cell": {"a": 5.073, "c": 7.104}, "sites": [["Ta", "1a", 0, 0, 0], ["Ni", "1b", 0, 0, 0.5], ["Ni", "1d", 0.5, 0.5, 0.5], ["Ni", "2e", 0, 0.5, 0.5], ["Ni", "2f", 0, 0.5, 0], ["Ni", "8r", 0.2472, 0.2472, 0.2634], ["Sn", "1c", 0.5, 0.5, 0]], "relaxed_in": "r²SCAN", "starting_structure": "a calculated one from the Alexandria database"}, "values": {"magnetic_order": "antiferromagnetic", "kind_of_order_is_decided_in_this_method": false, "net_moment_μB_per_formula_unit": 0.0, "site_moments_μB": {"Ni1": [0.97, -0.97], "Ni2": [0.88, -0.88], "Ni3": [0.83, -0.83], "Ni5": [0.5, -0.5]}, "with_spin_orbit": {"sizes_of_spin_moments_μB": {"Ni": {"from": 0.0, "to": 0.96}}}, "without_it_on_the_same_k_points": {"sizes_of_spin_moments_μB": {"Ni": {"from": 0.0, "to": 0.97}}}, "list_of_orders": [{"order": "the ground state's order (spins opposed in all of the Ni5–Ni5 pairs at 3.73 Å)", "energy_meV_per_magnetic_atom": -1.2}, {"order": "parallel spins", "energy_meV_per_magnetic_atom": 0}, {"order": "no moments", "energy_meV_per_magnetic_atom": 45}]}, "ground_state": {"method": "r²SCAN", "program": "dft", "energy_above_hull_meV_per_atom": 54}, "notes_on_the_results": {"notes": ["By their coarse meshes of k-points, the list's energies can be several meV off.", "The magnetic order is undecided, since the lowest states are too close to rank with confidence. One of them has a net moment of 6.3 μB per formula unit, and the values are for another. Spins are parallel out to 3.63 Å, and opposed in all of the Ni5–Ni5 pairs at 3.74 Å and in none at 4.19 Å. The spins form (001) layers 1.7 to 3.7 Å apart, three up and three down.", "This is the lowest state found from 11 collinear starts. The list's distances and energies, per magnetic atom, are from rougher runs with fewer k-points, on the structure relaxed from parallel spins. With the two compared states relaxed and with the full k-points, this state lies 1.3 meV per magnetic atom below parallel spins. The atoms that count as magnetic here are 6/7 of the Ni."]}}